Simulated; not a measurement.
{"formula": "CaV(PO4)2", "space_group": "C2/m", "property": "infrared spectrum", "method": {"name": "r²SCAN+U (U = 1 eV on V), from the harmonic vibrations at Γ and the Born charges, with those charges from Berry phases, and with the electronic permittivity in HSE06", "program": "dft", "known_error": "In our tests of r²SCAN on 200 measured infrared and Raman lines of 41 crystals, half of the frequencies were within 1.6% and nine in ten within 7%, soft ones worst, but no intensity was compared with a measurement; none of those tests was on a magnet."}, "notes": ["In our tests HSE06's electronic permittivity was 5% below the measured one in MnO, and 7 to 25% below PBEsol+U's in four oxides.", "By symmetry, the optical modes are 9Ag + 6Bg, seen in Raman spectra alone; and 7Au + 11Bu, seen in infrared spectra alone.", "Only a few kinds of bond are examined in naming a mode's motion, so it may also stretch others.", "The magnetic order has less symmetry than the atoms, and the modes are averaged over its domains, so any splitting that it causes is left out.", "The lines are at their harmonic, transverse frequencies. Stability away from Γ wasn't calculated. Intensities are areas, averaged over directions and for a mole of the formula as it's written. A relative one has the largest as 100, and is null where symmetry forbids the line. Brackets give the direction of the field that is absorbed. Only the main shares of the kinetic energy are given.", "The remaining notes are on the crystal's structure and ground state.", "r²SCAN+U can choose the wrong magnetic order, or give one to a crystal that really has none.", "A U can give moments to a compound with one d electron that really has none, as it does the metal SrVO₃, and VO₂, whose ions really pair."], "caution": "Some of these results are doubtful; see the notes after them.", "values": {"infrared_active_lines": 18, "strongest_line_cm-1": 909, "its_intensity_km_per_mol": 3498, "total_intensity_km_per_mol": 14220, "highest_polar_longitudinal_frequency_cm-1": 1221, "lines": [{"frequency_cm-1": 20, "symmetry": "Au (∥ b)", "relative_intensity": 5, "raman_active": false, "kinetic_energy": "O 50%, Ca 49%"}, {"frequency_cm-1": 151, "symmetry": "Bg", "relative_intensity": null, "raman_active": true, "kinetic_energy": "O 100%", "motion": "turns PO₄ groups"}, {"frequency_cm-1": 161, "symmetry": "Ag", "relative_intensity": null, "raman_active": true, "kinetic_energy": "O 73%, P 27%", "motion": "shifts PO₄ groups"}, {"frequency_cm-1": 161, "symmetry": "Bu (⊥ b)", "relative_intensity": 0, "raman_active": false, "kinetic_energy": "Ca 72%"}, {"frequency_cm-1": 170, "symmetry": "Au (∥ b)", "relative_intensity": 0, "raman_active": false, "kinetic_energy": "O 50%, Ca 34%, V 17%"}, {"frequency_cm-1": 194, "symmetry": "Bu (⊥ b)", "relative_intensity": 7, "raman_active": false, "kinetic_energy": "O 50%, Ca 37%"}, {"frequency_cm-1": 219, "symmetry": "Bg", "relative_intensity": null, "raman_active": true, "kinetic_energy": "O 73%, P 27%", "motion": "shifts PO₄ groups"}, {"frequency_cm-1": 234, "symmetry": "Ag", "relative_intensity": null, "raman_active": true, "kinetic_energy": "O 76%, P 24%", "motion": "shifts PO₄ groups"}, {"frequency_cm-1": 263, "symmetry": "Au (∥ b)", "relative_intensity": 3, "raman_active": false, "kinetic_energy": "O 96%", "motion": "turns PO₄ groups"}, {"frequency_cm-1": 268, "symmetry": "Bu (⊥ b)", "relative_intensity": 9, "raman_active": false, "kinetic_energy": "Ca 53%, O 40%"}, {"frequency_cm-1": 296, "symmetry": "Bg", "relative_intensity": null, "raman_active": true, "kinetic_energy": "O 99%", "motion": "turns PO₄ groups"}, {"frequency_cm-1": 306, "symmetry": "Bu (⊥ b)", "relative_intensity": 46, "raman_active": false, "kinetic_energy": "V 62%, O 25%"}, {"frequency_cm-1": 314, "symmetry": "Au (∥ b)", "relative_intensity": 36, "raman_active": false, "kinetic_energy": "V 52%, O 46%"}, {"frequency_cm-1": 376, "symmetry": "Ag", "relative_intensity": null, "raman_active": true, "kinetic_energy": "O 83%, P 17%"}, {"frequency_cm-1": 410, "symmetry": "Bu (⊥ b)", "relative_intensity": 5, "raman_active": false, "kinetic_energy": "O 95%", "motion": "bends PO₄ groups"}, {"frequency_cm-1": 436, "symmetry": "Ag", "relative_intensity": null, "raman_active": true, "kinetic_energy": "O 98%", "motion": "bends PO₄ groups"}, {"frequency_cm-1": 439, "symmetry": "Au (∥ b)", "relative_intensity": 5, "raman_active": false, "kinetic_energy": "O 96%", "motion": "bends PO₄ groups"}, {"frequency_cm-1": 475, "symmetry": "Bg", "relative_intensity": null, "raman_active": true, "kinetic_energy": "O 100%", "motion": "bends PO₄ groups"}, {"frequency_cm-1": 485, "symmetry": "Bu (⊥ b)", "relative_intensity": 25, "raman_active": false, "kinetic_energy": "V 58%, O 39%", "motion": "stretches V–O"}, {"frequency_cm-1": 509, "symmetry": "Bu (⊥ b)", "relative_intensity": 9, "raman_active": false, "kinetic_energy": "O 67%, P 32%", "motion": "bends PO₄ groups"}, {"frequency_cm-1": 518, "symmetry": "Ag", "relative_intensity": null, "raman_active": true, "kinetic_energy": "O 67%, P 33%", "motion": "bends PO₄ groups"}, {"frequency_cm-1": 561, "symmetry": "Bg", "relative_intensity": null, "raman_active": true, "kinetic_energy": "O 64%, P 36%", "motion": "bends PO₄ groups"}, {"frequency_cm-1": 578, "symmetry": "Au (∥ b)", "relative_intensity": 0, "raman_active": false, "kinetic_energy": "O 58%, P 32%", "motion": "bends PO₄ groups"}, {"frequency_cm-1": 656, "symmetry": "Ag", "relative_intensity": null, "raman_active": true, "kinetic_energy": "O 76%, P 24%", "motion": "bends PO₄ groups"}, {"frequency_cm-1": 667, "symmetry": "Bu (⊥ b)", "relative_intensity": 10, "raman_active": false, "kinetic_energy": "O 59%, P 28%", "motion": "bends PO₄ groups"}, {"frequency_cm-1": 909, "symmetry": "Bu (⊥ b)", "relative_intensity": 100, "raman_active": false, "kinetic_energy": "O 65%, P 34%", "motion": "stretches P–O antisymmetrically"}, {"frequency_cm-1": 911, "symmetry": "Ag", "relative_intensity": null, "raman_active": true, "kinetic_energy": "O 69%, P 31%", "motion": "stretches P–O antisymmetrically"}, {"frequency_cm-1": 951, "symmetry": "Au (∥ b)", "relative_intensity": 90, "raman_active": false, "kinetic_energy": "O 60%, P 40%", "motion": "stretches P–O antisymmetrically"}, {"frequency_cm-1": 971, "symmetry": "Bg", "relative_intensity": null, "raman_active": true, "kinetic_energy": "O 64%, P 36%", "motion": "stretches P–O antisymmetrically"}, {"frequency_cm-1": 986, "symmetry": "Bu (⊥ b)", "relative_intensity": 13, "raman_active": false, "kinetic_energy": "O 94%", "motion": "stretches P–O"}, {"frequency_cm-1": 1021, "symmetry": "Ag", "relative_intensity": null, "raman_active": true, "kinetic_energy": "O 100%", "motion": "stretches P–O symmetrically"}, {"frequency_cm-1": 1133, "symmetry": "Bu (⊥ b)", "relative_intensity": 41, "raman_active": false, "kinetic_energy": "O 62%, P 38%", "motion": "stretches P–O antisymmetrically"}, {"frequency_cm-1": 1199, "symmetry": "Ag", "relative_intensity": null, "raman_active": true, "kinetic_energy": "O 58%, P 42%", "motion": "stretches P–O antisymmetrically"}]}, "structure": {"cell": {"a": 7.852, "b": 5.22, "c": 7, "beta": 92.86}, "sites": [["Ca", "2a", 0, 0, 0], ["V", "2c", 0, 0, 0.5], ["P", "4i", 0.3641, 0, 0.7261], ["O", "4i", 0.2298, 0, 0.5554], ["O", "4i", 0.2889, 0, 0.9186], ["O", "8j", 0.0266, 0.2554, 0.2953]], "relaxed_in": "r²SCAN+U (U = 1 eV on V)", "starting_structure": "a calculated one from the Open Quantum Materials Database"}, "ground_state": {"method": "r²SCAN+U", "program": "dft", "energy_above_hull_meV_per_atom": 0, "magnetic_order": "antiferromagnetic"}, "notes_on_the_results": {"notes": ["The second strongest line, at 951 cm⁻¹, is 90% as strong as the strongest, so a small error could make them change places.", "The Born charges, as means over directions and each element's atoms, are 2.61 for Ca, 5.19 for V, 4.32 for P and −2.05 for O. A line's dipole needn't follow from the mean Born charges, since their principal values run from 2.20 to 3.24 for Ca, from 3.80 to 6.63 for V, from 3.28 to 4.89 for P and from −4.66 to −0.96 for O.", "The polar mode at 20 cm⁻¹ is so soft that a small error in the forces would move it far.", "The lowest vibration at Γ, at 20 cm⁻¹, is too near zero to tell whether the crystal would distort."]}, "run_times": {"this_property": ["r²SCAN+U finite-difference Γ-point phonons with their ground state (24 atoms, 54 k-points, spin-polarised): 7.2 min on 16 vCPUs (AMD EPYC).", "r²SCAN+U single point with Berry-phase polarisation, 37 runs (24 atoms, 96 k-points, spin-polarised): 18 to 42 s each on 16 vCPUs, summing to 22 min.", "HSE06 single point (24 atoms, 16 k-points, spin-polarised): 6.2 min on 16 vCPUs (AMD EPYC).", "HSE06 DFPT permittivity and Born charges with their ground state (24 atoms, 16 k-points, further k-points of its own for the field's response, spin-polarised): 5.5 min on 32 vCPUs (AMD EPYC).", "Together these used 12 vCPU-hours."]}}